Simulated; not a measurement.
{"molecule": "WFCl5", "what": "How pentachlorofluorotungsten ionises, takes up an electron and breaks into ions, in the gas", "formula": "Cl5FW", "about": "Each species is calculated as one molecule in vacuum, in its lowest form found. Molecules are chosen to fill series, and some have never been made.", "series": ["The ions of WCl5X, in the gas", "The ions of WF₆₋ₙClₙ, in the gas", "The ions of WFClₙ, in the gas", "Ions by the loss of X from WCl5X, in the gas", "Ions by the loss of F from WF₆₋ₙClₙ, in the gas", "Ions by the loss of F from WFClₙ, in the gas", "Ions by the loss of Cl from WCl5X, in the gas", "Ions by the loss of Cl from WF₆₋ₙClₙ, in the gas", "Ions by the loss of Cl from WFClₙ, in the gas"], "method": {"program": "PySCF 2.15.1, with density fitting. Our own code converges most of its orbitals, by direct minimisation, moves the atoms, and does some of its sums in a faster order.", "structures": "Relaxed in ωB97X-D3(BJ) and def2-TZVP (def2-SVP on C and H past 12 atoms), with core potentials beyond Kr, and with diffuse s and p functions for an anion. Differences of its forces gave the harmonic vibrations. Hirshfeld's charges and spins rest on spherical, spin-restricted Hartree–Fock atoms in their ground configurations, with fractional fillings.", "search": "A neutral's shapes, conformers and spins were searched with the learned potential OrbMol-v2, and then with DFT. Each ion was relaxed in its likely spins, first in def2-SVP, from the neutral's structure, from forms that the potential proposed and, with up to 8 atoms, from stretched and bent ones. It's the lowest form that any start reached, even if its bonds changed. Other isomers weren't searched for, and may lie lower.", "energies": "Differences of single points on those structures, with all electrons and scalar relativity (X2C), in x2c-TZVPPall with diffuse s, p and d functions (on H, x2c-TZVPall with a diffuse s). Each electronic state is the lowest found in ωB97X-D3(BJ), and the other methods start from it. Open shells are unrestricted, and so is a singlet where that was found to lower it. The main method is ωB97M-V, whose VV10 term is added after convergence, and B2GP-PLYP is a double hybrid. Each species has the spin that is lowest in ωB97M-V, unless all three other functionals put another lower. PBE0, and r²SCAN more so, tend to spread a hole or an extra electron too widely, which makes such ions too stable. An anion counts only if it holds its electron, in ωB97M-V and at its own structure, since the energy of one that doesn't depends on the basis.", "CCSD(T)": "On BHandHLYP's determinant of the same state, in x2c-QZVPPall with diffuse s to f functions (on H, x2c-TZVPPall with diffuse s and p). The empty orbitals are cut to the natural ones with fillings over about 10⁻⁴, and MP2 adds the rest. The valence is correlated, with the outer core of groups 1 to 12 and the filled d shell of groups 13 and 14. It isn't extrapolated to a complete basis.", "shared_terms": "Every method's value includes the same spin–orbit shift, from two-component X2C with Boettger's screening, in a split-valence basis, with 30% exact and 70% non-collinear Slater exchange, whose spin part is scaled where a transition metal's spin would otherwise change. In tests that scaling itself lowered a state by up to 0.14 eV (2% of an ionisation energy), and which states had it isn't recorded. The shift can also miss much of a degenerate level's lowering, which matters most in small radicals of heavy metals. Adiabatic values and thresholds are for 0 K, with the same unscaled zero-point energies. Vertical ones have none. An affinity is positive where the anion lies below the neutral.", "neutrals_whose_search_was_refined_in_PBE0-D3(BJ)_in_dft": ["WFCl5", "WCl5", "WFCl4"]}, "checks_against_measurements": ["On 24 measured vertical ionisation energies of transition metals' compounds (d⁰ and d¹⁰ halides and oxides, metallocenes and two carbonyls), ωB97M-V is off by a mean of 0.22 eV (2.3%), which passes the limit of 5% that was set beforehand, as do its trends. It had no case like this one, so this counts as unchecked.", "On 23 measured adiabatic ionisation energies of transition metals' compounds (small oxides, carbonyls, Cp compounds and three monofluorides), ωB97M-V is off by a mean of 0.22 eV (2.9%), which passes the limit of 5% that was set beforehand, as do its trends. It had no case like this one, so this counts as unchecked.", "On 36 measured adiabatic electron affinities of transition metals' compounds (mostly oxides and carbonyls, with only two halides), ωB97M-V is off by a mean of 0.20 eV (9.8%), which passes the limit of 12% that was set beforehand, as do its trends. It had no case like this one, so this counts as unchecked.", "On 14 measured vertical detachment energies (two thirds of them of metal halides' closed-shell anions), ωB97M-V is off by a mean of 0.13 eV (2.7%), but that is too few to judge. It gave no value for 1 more. Its mean signed error is -2.0%, and its largest is 0.22 eV. Its differences between related molecules are 17% off, and 5 of the 5 that are clearly not zero have the right sign. The other methods' mean errors are PBE0-D3(BJ) 11.1% on 14, r²SCAN-D4 15.0% on 14, B2GP-PLYP-D3(BJ) 5.4% on 14, CCSD(T) 1.2% on 14.", "On 16 measured thresholds of dissociative ionisation (of halomethanes, three hydrides and three carbonyls), ωB97M-V is off by a mean of 0.25 eV (2.1%), which passes the limit of 3% that was set beforehand, as do its trends. It had no case like this one, so this counts as unchecked.", "Vertical affinities and the other thresholds have no check of their own."], "check_of_the_search": "120 of these molecules, of up to 25 atoms, were drawn at random and calculated again from other starts, with twice the search. Of 63 main-group ones, 59 kept their ionisation energies and adiabatic affinity within 0.05 eV (about 0.5% of an ionisation energy), and in 1 a value changed by over 0.2 eV or only one search found the ion. Of 57 with a transition metal, 54 kept their ionisation energies and adiabatic affinity within 0.05 eV (about 0.5% of an ionisation energy), and in none a value changed by over 0.2 eV or only one search found the ion.", "check_in_a_second_code": "Psi4 1.11 repeated ωB97M-V's single points for 56 small molecules drawn at random, from its own first guess and with no search for the electronic state. Of 99 adiabatic ionisation energies and affinities, 88 agree within 0.02 eV (about 0.2% of an ionisation energy, or 1% of an affinity), and 9 differ by over 0.1 eV. In 8 of those Psi4's total energies are the higher, as they would be if it stopped in a higher state. The median difference is 0.3 meV. ", "doubts": ["Some of these results are doubtful; see the notes after them."], "ionisation": {"vertical_ionisation_energy": {"eV": {"ωB97M-V": 11.38, "PBE0-D3(BJ)": 10.93, "r²SCAN-D4": 10.65, "B2GP-PLYP-D3(BJ)": 11.24, "CCSD(T)": 11.19}, "agreement": "They agree on its sign, and span 0.73 eV (6% of ωB97M-V's).", "of_which_eV": {"spin–orbit": 0.0}}, "adiabatic_ionisation_energy": {"eV": {"ωB97M-V": 10.28, "PBE0-D3(BJ)": 10.18, "r²SCAN-D4": 10.18, "B2GP-PLYP-D3(BJ)": 10.26, "CCSD(T)": 10.33}, "agreement": "They agree on its sign, and span 0.15 eV (1% of ωB97M-V's).", "of_which_eV": {"zero-point": 0.01, "spin–orbit": -0.01}}, "the_ion's_relaxation_from_the_neutral's_structure_in_ωB97M-V_eV": -1.1, "the_orbital_that_is_emptied_in_ωB97M-V": {"percent_on": {"Cl 3p": 100}, "rms_radius_Å": 2.3, "without_that_electron_it_is_a": "doublet"}}, "attachment": {"vertical_electron_affinity": {"eV": {"ωB97M-V": 4.18, "PBE0-D3(BJ)": 3.83, "r²SCAN-D4": 3.54, "B2GP-PLYP-D3(BJ)": 3.73, "CCSD(T)": 3.95}, "agreement": "They agree on its sign, and span 0.64 eV (15% of ωB97M-V's).", "of_which_eV": {"spin–orbit": 0.09}}, "adiabatic_electron_affinity": {"eV": {"ωB97M-V": 4.42, "PBE0-D3(BJ)": 4.04, "r²SCAN-D4": 3.8, "B2GP-PLYP-D3(BJ)": 3.97, "CCSD(T)": 4.21}, "agreement": "They agree on its sign, and span 0.62 eV (14% of ωB97M-V's).", "of_which_eV": {"zero-point": 0.02, "spin–orbit": 0.07}}, "anion's_vertical_detachment_energy": {"eV": {"ωB97M-V": 4.61, "PBE0-D3(BJ)": 4.22, "r²SCAN-D4": 3.89, "B2GP-PLYP-D3(BJ)": 4.08, "CCSD(T)": 4.32}, "agreement": "They agree on its sign, and span 0.72 eV (16% of ωB97M-V's).", "of_which_eV": {"spin–orbit": 0.08}}, "the_ion's_relaxation_from_the_neutral's_structure_in_ωB97M-V_eV": -0.24, "the_extra_electron's_orbital_in_the_relaxed_anion_in_ωB97M-V": {"percent_on": {"W 5d": 61, "Cl 3p": 35}, "rms_radius_Å": 1.8, "without_that_electron_it_is_a": "singlet"}}, "breaking": {"a_threshold_is": "The least energy that an electron has to bring, for two parts at rest in their lowest forms. An ion can appear later than that, since no barrier or rate of breaking is calculated, and attachment happens only at the molecule's resonances, which aren't calculated either. A negative threshold means that the step gives out energy. To break a bond into neutrals or an ion pair, an electron usually has to excite the molecule first, which can take several eV more than the energy given. Only the breaks that are listed were calculated, and another, such as one within a ligand or the loss of H2 or HX, may need less.", "breaks": [{"parts": [{"species": "WCl5", "name": "tungsten pentachloride", "spins": {"WCl5": "doublet", "WCl5⁺": "singlet", "WCl5⁻": "triplet"}, "in_ωB97M-V_eV": {"adiabatic ionisation energy": 8.82, "adiabatic electron affinity": 3.58}}, {"species": "F", "name": "fluorine atom", "spins": {"F": "doublet", "F⁺": "triplet", "F⁻": "singlet"}, "in_ωB97M-V_eV": {"adiabatic ionisation energy": 17.43, "adiabatic electron affinity": 3.34}}], "thresholds": [{"bond dissociation energy at 0 K": "WFCl5 → WCl5 + F", "eV": {"ωB97M-V": 3.58, "PBE0-D3(BJ)": 3.72, "r²SCAN-D4": 4.15, "B2GP-PLYP-D3(BJ)": 3.87, "CCSD(T)": 3.74}, "agreement": "They agree on its sign, and span 0.57 eV (16% of ωB97M-V's).", "of_which_eV": {"zero-point": -0.07, "spin–orbit": -0.12}}, {"dissociative ionisation": "e⁻ + WFCl5 → WCl5⁺ + F + 2 e⁻", "eV": {"ωB97M-V": 12.4, "PBE0-D3(BJ)": 12.26, "r²SCAN-D4": 12.48, "B2GP-PLYP-D3(BJ)": 12.27, "CCSD(T)": 12.35}, "agreement": "They agree on its sign, and span 0.22 eV (2% of ωB97M-V's).", "of_which_eV": {"zero-point": -0.05, "spin–orbit": -0.01}, "dissociation_energy_of_WFCl5⁺_into_these_in_ωB97M-V_eV": 2.12}, {"dissociative ionisation": "e⁻ + WFCl5 → WCl5 + F⁺ + 2 e⁻", "eV": {"ωB97M-V": 21.01, "PBE0-D3(BJ)": 21.15, "r²SCAN-D4": 21.67, "B2GP-PLYP-D3(BJ)": 21.24, "CCSD(T)": 21.06}, "agreement": "They agree on its sign, and span 0.66 eV (3% of ωB97M-V's).", "of_which_eV": {"zero-point": -0.07, "spin–orbit": -0.12}, "dissociation_energy_of_WFCl5⁺_into_these_in_ωB97M-V_eV": 10.73}, {"dissociative attachment": "e⁻ + WFCl5 → WCl5⁻ + F", "eV": {"ωB97M-V": 0.0, "PBE0-D3(BJ)": 0.42, "r²SCAN-D4": 1.03, "B2GP-PLYP-D3(BJ)": 0.6, "CCSD(T)": 0.28}, "agreement": "They leave its sign open, as one is within 0.05 eV of zero, and span 1.03 eV.", "of_which_eV": {"zero-point": -0.09, "spin–orbit": -0.06}, "dissociation_energy_of_WFCl5⁻_into_these_in_ωB97M-V_eV": 4.42}, {"dissociative attachment": "e⁻ + WFCl5 → WCl5 + F⁻", "eV": {"ωB97M-V": 0.24, "PBE0-D3(BJ)": 0.5, "r²SCAN-D4": 0.86, "B2GP-PLYP-D3(BJ)": 0.51, "CCSD(T)": 0.39}, "agreement": "They agree on its sign, and span 0.62 eV (258% of ωB97M-V's).", "of_which_eV": {"zero-point": -0.07, "spin–orbit": -0.12}, "dissociation_energy_of_WFCl5⁻_into_these_in_ωB97M-V_eV": 4.67}, {"ion pair": "e⁻ + WFCl5 → WCl5⁺ + F⁻ + e⁻", "eV": {"ωB97M-V": 9.06, "PBE0-D3(BJ)": 9.04, "r²SCAN-D4": 9.19, "B2GP-PLYP-D3(BJ)": 8.92, "CCSD(T)": 9.01}, "agreement": "They agree on its sign, and span 0.27 eV (3% of ωB97M-V's).", "of_which_eV": {"zero-point": -0.05, "spin–orbit": -0.01}}]}, {"parts": [{"species": "WFCl4", "name": "tetrachlorofluorotungsten", "spins": {"WFCl4": "doublet", "WFCl4⁺": "singlet", "WFCl4⁻": "triplet"}, "in_ωB97M-V_eV": {"adiabatic ionisation energy": 8.83, "adiabatic electron affinity": 3.38}}, {"species": "Cl", "name": "chlorine atom", "spins": {"Cl": "doublet", "Cl⁺": "triplet", "Cl⁻": "singlet"}, "in_ωB97M-V_eV": {"adiabatic ionisation energy": 12.99, "adiabatic electron affinity": 3.59}}], "thresholds": [{"bond dissociation energy at 0 K": "WFCl5 → WFCl4 + Cl", "eV": {"ωB97M-V": 1.99, "PBE0-D3(BJ)": 2.27, "r²SCAN-D4": 2.57, "B2GP-PLYP-D3(BJ)": 2.4, "CCSD(T)": 2.17}, "agreement": "They agree on its sign, and span 0.58 eV (29% of ωB97M-V's).", "of_which_eV": {"zero-point": -0.04, "spin–orbit": -0.12}}, {"dissociative ionisation": "e⁻ + WFCl5 → WFCl4⁺ + Cl + 2 e⁻", "eV": {"ωB97M-V": 10.82, "PBE0-D3(BJ)": 10.87, "r²SCAN-D4": 10.94, "B2GP-PLYP-D3(BJ)": 10.86, "CCSD(T)": 10.83}, "agreement": "They agree on its sign, and span 0.12 eV (1% of ωB97M-V's).", "of_which_eV": {"zero-point": -0.02, "spin–orbit": -0.06}, "dissociation_energy_of_WFCl5⁺_into_these_in_ωB97M-V_eV": 0.54}, {"dissociative ionisation": "e⁻ + WFCl5 → WFCl4 + Cl⁺ + 2 e⁻", "eV": {"ωB97M-V": 14.97, "PBE0-D3(BJ)": 15.25, "r²SCAN-D4": 15.6, "B2GP-PLYP-D3(BJ)": 15.29, "CCSD(T)": 15.08}, "agreement": "They agree on its sign, and span 0.63 eV (4% of ωB97M-V's).", "of_which_eV": {"zero-point": -0.04, "spin–orbit": -0.09}, "dissociation_energy_of_WFCl5⁺_into_these_in_ωB97M-V_eV": 4.69}, {"dissociative attachment": "e⁻ + WFCl5 → WFCl4⁻ + Cl", "eV": {"ωB97M-V": -1.39, "PBE0-D3(BJ)": -0.84, "r²SCAN-D4": -0.35, "B2GP-PLYP-D3(BJ)": -0.72, "CCSD(T)": -1.11}, "agreement": "They agree on its sign, and span 1.04 eV (75% of ωB97M-V's).", "of_which_eV": {"zero-point": -0.07, "spin–orbit": -0.11}, "dissociation_energy_of_WFCl5⁻_into_these_in_ωB97M-V_eV": 3.03}, {"dissociative attachment": "e⁻ + WFCl5 → WFCl4 + Cl⁻", "eV": {"ωB97M-V": -1.6, "PBE0-D3(BJ)": -1.25, "r²SCAN-D4": -1.0, "B2GP-PLYP-D3(BJ)": -1.11, "CCSD(T)": -1.35}, "agreement": "They agree on its sign, and span 0.60 eV (38% of ωB97M-V's).", "of_which_eV": {"zero-point": -0.04, "spin–orbit": -0.08}, "dissociation_energy_of_WFCl5⁻_into_these_in_ωB97M-V_eV": 2.83}, {"ion pair": "e⁻ + WFCl5 → WFCl4⁺ + Cl⁻ + e⁻", "eV": {"ωB97M-V": 7.24, "PBE0-D3(BJ)": 7.35, "r²SCAN-D4": 7.37, "B2GP-PLYP-D3(BJ)": 7.35, "CCSD(T)": 7.31}, "agreement": "They agree on its sign, and span 0.13 eV (2% of ωB97M-V's).", "of_which_eV": {"zero-point": -0.02, "spin–orbit": -0.02}}]}], "notes": ["In ωB97M-V the lowest dissociative ionisation here is e⁻ + WFCl5 → WFCl4⁺ + Cl + 2 e⁻, at 10.82 eV. It's the lowest in the other methods too.", "In ωB97M-V the lowest dissociative attachment here is e⁻ + WFCl5 → WFCl4 + Cl⁻, at -1.60 eV. It's the lowest in the other methods too."]}, "structures": [{"species": "WFCl5", "spin": "singlet", "in_ωB97X-D3(BJ)": {"parts": [{"part": "W", "count": 1, "Hirshfeld_charge_e": 0.63}, {"part": "F", "count": 1, "distances_Å": {"W–F": 1.85}, "Hirshfeld_charge_e": -0.17}, {"part": "Cl", "count": 1, "distances_Å": {"W–Cl": 2.26}, "Hirshfeld_charge_e": -0.09}, {"part": "Cl", "count": 4, "distances_Å": {"W–Cl": 2.274}, "Hirshfeld_charge_e": -0.1}], "angles_degrees": {"Cl–W–Cl": [90, 91, 177], "Cl–W–F": [89, 180]}, "zero_point_energy_eV": 0.254, "harmonic_wavenumbers_cm⁻¹": "83 88 91 169 175 176 209 244 247 345 374 396 396 434 674", "atoms_Å": "W 0.000 0.000 0.000; F -0.532 -0.146 1.766; Cl 0.647 0.177 -2.158; Cl 0.345 -2.247 -0.026; Cl 2.133 0.315 0.721; Cl -2.163 -0.324 -0.621; Cl -0.377 2.239 0.125"}}, {"species": "WFCl5⁺", "spin": "doublet", "⟨S²⟩_in_ωB97M-V": 0.76, "starts_relaxed": {"by the learned potential": 17, "by DFT": 8}, "in_ωB97X-D3(BJ)": {"parts": [{"part": "W", "count": 1, "Hirshfeld_charge_e": 0.66, "Hirshfeld_spin": 0.01}, {"part": "F", "count": 1, "distances_Å": {"W–F": 1.834}, "Hirshfeld_charge_e": -0.13, "Hirshfeld_spin": 0.0}, {"part": "Cl", "count": 1, "distances_Å": {"W–Cl": 2.213}, "Hirshfeld_charge_e": 0.04, "Hirshfeld_spin": 0.0}, {"part": "Cl", "count": 2, "distances_Å": {"W–Cl": 2.406}, "Hirshfeld_charge_e": 0.11, "Hirshfeld_spin": 0.5}, {"part": "Cl", "count": 2, "distances_Å": {"W–Cl": 2.187}, "Hirshfeld_charge_e": 0.1, "Hirshfeld_spin": 0.0}], "angles_degrees": {"Cl–W–Cl": [64, 89, 94, 108, 157], "Cl–W–F": [84, 91, 172]}, "zero_point_energy_eV": 0.261, "harmonic_wavenumbers_cm⁻¹": "62 110 119 138 162 172 230 244 247 265 369 440 464 472 711", "atoms_Å": "W 0.000 0.000 0.000; F -0.400 -0.216 1.777; Cl 0.740 0.067 -2.085; Cl 0.886 -2.229 0.191; Cl 2.278 -0.188 0.754; Cl -2.003 -0.679 -0.556; Cl -0.054 2.175 0.226"}}, {"species": "WFCl5⁻", "spin": "doublet", "⟨S²⟩_in_ωB97M-V": 0.75, "starts_relaxed": {"by the learned potential": 17, "by DFT": 7}, "in_ωB97X-D3(BJ)": {"parts": [{"part": "W", "count": 1, "Hirshfeld_charge_e": 0.48, "Hirshfeld_spin": 0.76}, {"part": "F", "count": 1, "distances_Å": {"W–F": 1.85}, "Hirshfeld_charge_e": -0.19, "Hirshfeld_spin": 0.0}, {"part": "Cl", "count": 1, "distances_Å": {"W–Cl": 2.304}, "Hirshfeld_charge_e": -0.2, "Hirshfeld_spin": -0.01}, {"part": "Cl", "count": 4, "distances_Å": {"W–Cl": 2.344}, "Hirshfeld_charge_e": -0.27, "Hirshfeld_spin": 0.06}], "angles_degrees": {"Cl–W–Cl": [90, 91, 178, 179], "Cl–W–F": [89, 180]}, "zero_point_energy_eV": 0.232, "harmonic_wavenumbers_cm⁻¹": "84 109 110 151 159 168 169 216 218 316 325 340 341 387 657", "atoms_Å": "W 0.000 0.000 0.000; F -0.480 -0.138 1.782; Cl 0.593 0.172 -2.220; Cl 0.348 -2.317 -0.055; Cl 2.229 0.320 0.652; Cl -2.244 -0.325 -0.594; Cl -0.362 2.313 0.116"}}], "notes_on_the_results": {"doubts": ["CCSD(T) is unsure, since its triples move it by 0.88 eV for e⁻ + WFCl5 → WFCl4⁻ + Cl (and over 0.6 eV for 3 more thresholds)."]}, "run_times": ["ωB97X-D3(BJ) relaxations of a neutral species, with its vibrations, and its single points in four functionals and with spin–orbit coupling, and its ions at that structure, its Hartree–Fock orbitals and its dipole in small fields, in PySCF, 3 runs (6 to 7 atoms): 1,127 to 1,777 s each on 8 vCPUs (AMD EPYC).", "CCSD(T) in a quadruple-zeta basis, in PySCF, 18 runs (6 to 7 atoms): 347 to 14,761 s each on 32 vCPUs (AMD EPYC, Intel Xeon).", "search over the ions' shapes, conformers and spins, with the learned potential OrbMol-v2, 3 runs (6 to 7 atoms): 30 to 34 s each on 4 vCPUs (AMD EPYC).", "ωB97X-D3(BJ) relaxations of a cation, with its vibrations, and its single points in four functionals and with spin–orbit coupling, in PySCF, 3 runs (6 to 7 atoms): 1,019 to 1,969 s each on 8 vCPUs (AMD EPYC).", "ωB97X-D3(BJ) relaxations of an anion, with its vibrations, and its single points in four functionals and with spin–orbit coupling, in PySCF, 3 runs (6 to 7 atoms): 1,961 to 3,002 s each on 8 vCPUs (AMD EPYC).", "ωB97X-D3(BJ) relaxations of a neutral species, with its vibrations, and its single points in four functionals and with spin–orbit coupling, and its ions at that structure, its Hartree–Fock orbitals and its dipole in small fields, in PySCF, 2 runs (1 atoms): 14 to 20 s each on 4 vCPUs (AMD EPYC).", "CCSD(T) in a quadruple-zeta basis, in PySCF, 6 runs (1 atoms): 6 to 10 s each on 4 vCPUs (AMD EPYC).", "ωB97X-D3(BJ) relaxations of a cation, with its vibrations, and its single points in four functionals and with spin–orbit coupling, in PySCF, 2 runs (1 atoms): 10 to 14 s each on 4 vCPUs (AMD EPYC).", "ωB97X-D3(BJ) relaxations of an anion, with its vibrations, and its single points in four functionals and with spin–orbit coupling, in PySCF, 2 runs (1 atoms): 13 s each on 4 vCPUs (AMD EPYC)."]}